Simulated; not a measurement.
{"formula": "IrAs2", "space_group": "P2_1/c", "property": "an insulator's quasiparticle gap, as photoemission measures it", "method": {"name": "G₀W₀, starting from the crystal as relaxed in r²SCAN", "program": "dft", "settings": {"start": "r²SCAN"}, "as_run": ["G₀W₀ from r²SCAN, by the DFT code, on the structure that r²SCAN relaxed in the DFT code, with the screening's full dependence on frequency and without spin–orbit coupling or phonons."], "by_quantity": ["band gap, least direct gap: G₀W₀ from r²SCAN"], "in_general": "One step of many-body perturbation theory corrects a starting functional's band edges for screened exchange and correlation. Excitons, phonons and spin–orbit coupling, which usually lower absorption edges, are left out. Started from r²SCAN it averaged 0.1 eV above 24 simple solids' measured gaps, and started from HSE06 0.3, scattering by 0.2. Those tests extrapolated the basis, where this calculation takes the DFT code's correction for it, and their errors needn't hold where compact d or f levels form a band edge. The DFT code calculates the quasiparticle levels. Our own scripts extrapolate them in k-points, apply the DFT code's correction for the incomplete basis, interpolate the corrections onto the crystal's denser bands, and for heavy atoms may estimate spin–orbit coupling from its effect in r²SCAN."}, "notes": ["G₀W₀ from r²SCAN, by the DFT code, on the structure that r²SCAN relaxed in the DFT code, with the screening's full dependence on frequency and without spin–orbit coupling or phonons."], "caution": "Some of these results are doubtful; see the notes after them.", "structure": {"cell": {"a": 6.09, "b": 6.097, "c": 6.189, "beta": 112.89}, "sites": [["Ir", "4e", 0.2275, 0.0004, 0.2085], ["As", "4e", 0.1616, 0.1291, 0.8161], ["As", "4e", 0.3456, 0.6256, 0.1265]], "relaxed_in": "r²SCAN", "starting_structure": "a measured one from the Crystallography Open Database"}, "values": {"band_gap_by_G₀W₀_from_r²SCAN_in_eV": 1.17, "least_direct_gap_by_G₀W₀_from_r²SCAN_in_eV": 1.4, "excess_of_the_least_direct_gap_over_the_band_gap_by_G₀W₀_from_r²SCAN_in_eV": 0.22}, "notes_on_the_results": {"notes": ["Band gap by G₀W₀: 1.17 eV, indirect, from the zone-boundary point k = (0.5, 0, 0) to Γ. The least direct gap is 1.40 eV, at the zone-boundary point k = (0.5, 0.5, −0.5). Here k is in the reciprocal axes of the conventional cell.", "In r²SCAN, G₀W₀'s two edge states lie 0.91 eV apart. With bare exact exchange in place of r²SCAN's exchange and correlation they would lie 5.6 eV apart, so screening takes back 4.4 eV. The quasiparticles' weights Z are 0.78 at the top and 0.77 at the bottom.", "Convergence: 36 k-points, with the screening and the empty bands cut off at 100 eV, give an unconverged 1.25 eV between the final edge states. Extrapolating the mesh, from 16 and 36 points, changes that by −0.01 eV. The DFT code's own correction for the incomplete basis, taken from two further runs on that finer mesh, one without it and one with it and with the program's own choice of bands and screening cutoff, changes those states' separation by −0.07 eV. The numerical error is about ±0.25 eV, mostly from the basis. That error's share from the basis isn't measured for this crystal, but is taken as 40% of the correction, and at least 0.25 eV.", "The compact d levels of Ir converge very slowly with the basis in GW, so where they form a band edge, the gap rests on the DFT code's correction for that basis, and may be off by a few tenths of an eV. But its accuracy isn't established for Ir, where the error may be larger. Spin–orbit coupling narrows r²SCAN's gap by 0.04 eV, and with its effect on each edge G₀W₀ would give about 1.14 eV."], "on_the_method": {"caveats": ["The compact d levels of Ir converge very slowly with the basis in GW, so where they form a band edge, the gap rests on the DFT code's correction for that basis, and may be off by a few tenths of an eV. But its accuracy isn't established for Ir, where the error may be larger.", "The numerical error is about ±0.25 eV, mostly from the basis. That error's share from the basis isn't measured for this crystal, but is taken as 40% of the correction, and at least 0.25 eV."], "uncertainty_of_the_calculation": {"band gap": "0.25 eV"}}}, "run_times": {"this_calculation": ["G₀W₀@r²SCAN quasiparticle energies with their ground state (12 atoms, 16 k-points, 575 bands, 100 eV screening cutoff): 47 s on 4 vCPUs (Intel Xeon).", "G₀W₀@r²SCAN quasiparticle energies with their ground state (12 atoms, 36 k-points, 575 bands, 100 eV screening cutoff): 29 s on 16 vCPUs (Intel Xeon).", "G₀W₀@r²SCAN quasiparticle energies without the basis correction, with their ground state (12 atoms, 36 k-points, 575 bands, 100 eV screening cutoff): 22 s on 16 vCPUs (Intel Xeon).", "G₀W₀@r²SCAN quasiparticle energies with the basis correction, with their ground state (12 atoms, 36 k-points, 400 bands, 100 eV screening cutoff): 23 s on 16 vCPUs (Intel Xeon).", "r²SCAN single point with band energies, 2 runs (12 atoms, 5×5×5 k-mesh): 23 s (bands at 1 k-point) and 25 s (bands at 14 k-points) on 4 vCPUs (Intel Xeon).", "r²SCAN+SOC single point with band energies (12 atoms, 72 k-points, with a search for the band edges over many further k-points): 15 s on 16 vCPUs (AMD EPYC).", "Together these used 30 vCPU-minutes."]}}